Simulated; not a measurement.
{"formula": "MgCrCl4", "space_group": "C2/c", "property": "refractive index and optical absorption", "method": {"name": "r²SCAN+U+rVV10 by independent particles, moved to HSE06's gap, without excitons, local fields, phonons or spin–orbit coupling", "program": "dft", "known_error": "We have no test on magnets, and in our tests on 54 other crystals with direct gaps over 1.2 eV, it missed the refractive index measured below the gap by 3% on average."}, "notes": ["The onsets share the error of HSE06's gap. In our tests on 44 magnetic insulators of 3d metals, HSE06 missed the measured gap, mostly an edge of absorption, by 0.7 eV on average, and was usually too wide.", "The remaining notes are on the crystal's structure and ground state.", "In our tests on five chlorides and bromides, the gap in r²SCAN with a U was up to 1.5 eV too narrow.", "r²SCAN+U+rVV10 can choose the wrong magnetic order, or give one to a crystal that really has none."], "caution": "Some of these results are doubtful; see the notes after them.", "structure": {"cell": {"a": 15.53, "b": 3.685, "c": 12.487, "beta": 131.54}, "sites": [["Mg", "4e", 0, 0.4595, 0.25], ["Cr", "4a", 0, 0, 0], ["Cl", "8f", 0.1153, 0.0394, 0.9324], ["Cl", "8f", 0.1213, 0.4291, 0.189]], "relaxed_in": "r²SCAN+U+rVV10 (U = 1 eV on Cr)", "starting_structure": "a calculated one from the Alexandria database"}, "values": {"refractive_index_at_long_wavelengths": 1.75, "electronic_permittivity": 3.07, "refractive_index_at_589_nm": 1.78, "refractive_index_at_589_nm_by_polarisation": {"nearly perpendicular to the bc plane": 1.74, "along b": 1.79, "at 3° from c": 1.81}, "birefringence_at_long_wavelengths": 0.058, "birefringence_at_589_nm": 0.068, "abbe_number": 36, "onset_of_direct_absorption_at_1_per_μm_eV": 3.39, "onset_above_band_gap_eV": 0.05, "onset_of_direct_absorption_at_10_per_μm_eV": 3.49, "direct_absorption_at_589_nm_per_μm": 0, "efficiency_of_an_ideal_solar_cell_0.5_μm_thick_by_direct_absorption_percent": 1.2}, "ground_state": {"method": "r²SCAN+U+rVV10", "program": "dft", "energy_above_hull_meV_per_atom": 9, "magnetic_order": "antiferromagnetic"}, "notes_on_the_results": {"notes": ["Every transition is moved up by 1.70 eV, which makes the least direct gap 3.33 eV, as in HSE06. That is also its band gap.", "The transition across r²SCAN+U+rVV10's least direct gap is forbidden or nearly so: its Kane energy 2|p|²/m is under 0.01 eV. No transition at that point up to 3.0 eV higher has a mean Kane energy of 1 eV.", "Some polarisation reaches 1 per μm at 3.37 eV, and each has done so by 5.11 eV. But they don't all reach it at once until 5.92 eV.", "Up to 10 eV, the mean ε₂, smoothed by 0.1 eV, has 5 peaks, of which the lowest in energy and the most prominent are 0.56 at 3.5 eV, 1.3 at 7.4 eV, 2.9 at 8.7 eV and 2.9 at 9.3 eV.", "The shift exceeds the gap that it corrects, so the strength of the absorption near the edge is uncertain. Where that absorption is strong, the index is uncertain too, even at long wavelengths. In a magnet one shift for all transitions is crude, and those within an ion's own shell, which colour many such crystals, are missing. Local fields would lower the index and the absorption most for light polarised perpendicular to its layers. In our tests on four layered semiconductors, that index less the one within the layers was 0.2 to 0.6 too high, so a large birefringence may be half the real one, and a small one many times too small or of the wrong sign."]}, "run_times": {"this_property": ["HSE06 single point with band energies (24 atoms, 18 k-points, bands at 8 k-points, spin-polarised): 72 s on 32 vCPUs (Intel Xeon).", "r²SCAN+U+rVV10 single point with independent-particle optics (24 atoms, 72 k-points, 224 bands, k·p interpolation between the k-points, spin-polarised): 3.2 min on 16 vCPUs (Intel Xeon).", "r²SCAN+U+rVV10 single point with independent-particle optics (24 atoms, 72 k-points, 1 k-point for the optics, 60 empty bands, spin-polarised): 62 s on 16 vCPUs (Intel Xeon).", "Together these used 1.8 vCPU-hours."]}}